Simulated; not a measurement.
{"material": "amorphous SiO₂/largely crystalline HfO₂ with an oxide layer of 75% Dy and 25% Ce", "family": "dipole layers between amorphous silica and largely crystalline hafnia", "design": {"dopant": "Ce", "codopant": "Dy", "share": 75}, "added_cations_1e14_per_cm2": {"Ce": 1.81, "Dy": 5.44}, "method": "Learned potentials made this structure. NEP89 quenched the two films, and PET-MAD relaxed them, and then, with every mass set to 25 u, melted the middle of the stack at 5000 K, held it at 3200 K for 4.5 ps, cooled it to 1400 K in 9 ps and then to 100 K, and relaxed it. r²SCAN in our DFT code at 500 eV (PAW, Γ point, dipole correction) then relaxed it for up to 12 steps, towards 0.12 eV/Å. Atoms tagged 0 stayed where the potentials put them, and those tagged 2 moved as one body. The undoped stacks' and crystalline oxides' values were calculated beforehand in our DFT code, with the same PAW files. A threshold shift is the vacuum step of a blank, which is the same stack with a layer of HfO₂, less this stack's. The learned potential is poor for open 4f shells, so it melted Y in place of Dy, and only the DFT relaxation tells the two apart. There Dy is trivalent, with its 4f electrons held in the core, so their levels are left out of the gap.", "check_against_measurements": "This method missed its check: for six elements, differences between mean shifts were 0.32 V off, where 0.25 was allowed and predicting no change gives 0.44. That supports a large change's direction, and not its size. The other quantities are unchecked. No measured shift was compared for Ce. Measured with Dy alone, in other stacks: about −0.25 V from a 1 nm cap, of which an unknown share reached the interface (Van Elshocht et al., Journal of Vacuum Science and Technology B 27, 209, 2009).", "limits": "There is no silicon channel, gate metal or fixed charge, and the layer was put at the interface by hand. The potentials have no explicit long-range electrostatics. PET-MAD's energies favour large dipoles more than r²SCAN's do, so it probably exaggerates differences between layers. The slab's free faces can set its gap. The melt's height is fixed by an assumed volume for each oxide, which the added thickness mostly repeats.", "note": "This is one small glass. Its step scatters from glass to glass by 0.6 to 1.2 V, depending on the layer, so only the mean of many is a prediction. A state's shares are as our DFT code divides it among the atoms, and another division would give other shares.", "caution": "Some of these results are doubtful; see the notes after them.", "zero_of_the_shifts": "The blank only adds HfO₂ to HfO₂, which should shift nothing, yet its vacuum step lies 0.26 ± 0.05 V from that of the stack with no layer, for an unknown cause. So the zero of these shifts is unsure by about that much, and those from the blank were mostly more negative than the measured ones.", "threshold_shift_of_all_cells_V": {"mean": -0.515, "standard_error": 0.065, "cells": 123, "mean_from_the_stack_with_no_layer": -0.246}, "r2SCAN": {"vacuum_step_hafnia_less_silica_eV": -1.59, "slab_gap_eV": 1.683, "highest_filled_state_shares": {"O": 0.95, "Si": 0.03, "Hf": 0.01, "Ce": 0.0, "Dy": 0.01}, "lowest_empty_state_shares": {"O": 0.04, "Si": 0.0, "Hf": 0.0, "Ce": 0.95, "Dy": 0.0}, "threshold_shift_V": -0.028, "largest_force_left_eV_per_angstrom": 0.113, "dopants": {"Ce": {"effective_coordination_number": 5.22, "oxygen_bond_angstrom": 2.252, "share_of_its_oxygens_on_Si": 0.6, "share_of_its_oxygens_on_Hf": 0.3}, "Dy": {"effective_coordination_number": 5.76, "oxygen_bond_angstrom": 2.282, "share_of_its_oxygens_on_Si": 0.36, "share_of_its_oxygens_on_Hf": 0.64}}, "Si_O_Si_bridges": 39, "oxygens_on_one_Si": 18, "O_O_bonds": 0}, "structure_from_the_learned_potentials": {"cell_angstrom": [10.5, 10.5, 30.0], "elements": "O O O O O O Si Si O Si Si O Si Si O O O Si O O O O O Si O Si O O O O O O Si O O Si Si Si O Si O O O O Si O O O Si O O Si Si Si O Si O O O Si O Si O O O Si O O O Si O O O Hf O Hf O O Hf O O O O O Hf Hf O O O O O O Hf O Hf O O O O Hf O O O O O O Hf Hf Hf Hf O O Hf O O O Hf Hf O O O Hf O O O Hf Hf Hf O Hf O O O Hf Hf O O Hf O O O O O Hf O Ce O O O O Dy Dy O O O Dy Dy O O O Dy Ce Dy O O", "tags": "010010110101110000001111100001100101110110010101000011100010001111111111211221122212122212112112111122211112121122222122212122222121121112112111111111111111111111111", "positions_angstrom": [[6.141, 8.973, 7.723], [10.322, 8.642, 12.906], [9.391, 1.949, 9.483], [10.166, 5.298, 6.677], [0.87, 7.887, 10.381], [6.963, 2.756, 8.836], [8.319, 3.186, 9.615], [1.989, 3.222, 14.385], [1.742, 6.793, 5.905], [4.737, 8.931, 10.935], [8.683, 5.002, 7.283], [8.592, 0.257, 11.531], [6.939, 7.097, 14.668], [5.444, 1.564, 16.869], [5.403, 3.307, 6.878], [3.148, 7.397, 8.082], [1.824, 9.548, 8.406], [3.17, 6.574, 6.677], [3.683, 3.306, 8.856], [4.172, 9.455, 9.473], [6.201, 9.509, 11.446], [6.376, 1.345, 12.574], [8.995, 7.127, 11.217], [3.788, 3.38, 10.48], [4.858, 7.349, 10.677], [0.199, 6.823, 6.428], [8.494, 9.266, 6.999], [4.538, 7.1, 5.949], [6.724, 8.22, 5.428], [5.167, 2.708, 11.06], [3.059, 6.274, 13.986], [7.877, 6.436, 7.062], [0.592, 8.653, 8.993], [2.66, 2.434, 11.119], [10.077, 9.801, 9.477], [9.019, 0.401, 9.963], [0.01, 7.53, 11.729], [7.92, 0.578, 15.191], [7.638, 0.006, 9.238], [7.888, 6.221, 12.007], [3.939, 0.925, 17.156], [3.407, 5.007, 6.929], [8.854, 4.558, 8.857], [0.925, 6.335, 12.329], [5.357, 8.448, 6.366], [5.511, 7.728, 15.131], [4.016, 9.436, 6.708], [6.352, 3.862, 13.275], [8.147, 7.855, 6.217], [7.968, 3.675, 6.598], [6.979, 1.038, 6.89], [7.304, 10.127, 7.711], [6.487, 2.887, 12.024], [5.265, 5.845, 10.33], [6.609, 0.589, 16.256], [4.506, 4.257, 7.845], [0.11, 7.644, 7.83], [5.345, 5.358, 8.758], [7.511, 10.066, 13.887], [3.329, 9.028, 8.157], [9.567, 7.525, 5.45], [6.842, 2.643, 7.226], [7.847, 3.169, 11.168], [5.23, 2.967, 16.118], [3.728, 9.346, 12.154], [7.2, 10.458, 12.334], [4.039, 4.937, 10.935], [1.504, 2.378, 18.292], [6.762, 5.65, 10.943], [1.452, 6.011, 13.824], [8.267, 2.09, 14.819], [2.298, 3.153, 15.983], [10.39, 3.513, 24.57], [10.429, 9.201, 18.93], [1.474, 10.435, 18.506], [10.388, 10.204, 23.045], [5.138, 9.086, 22.757], [10.332, 5.414, 20.823], [4.949, 7.02, 17.115], [5.137, 6.364, 22.558], [5.139, 3.834, 22.748], [6.886, 3.514, 24.567], [5.76, 2.096, 18.436], [8.638, 9.089, 22.752], [5.134, 1.132, 20.362], [6.888, 4.952, 23.038], [10.39, 6.32, 24.51], [10.386, 1.07, 24.522], [6.866, 2.362, 20.717], [1.637, 9.084, 22.753], [6.751, 7.539, 20.575], [3.522, 2.373, 20.033], [1.637, 7.612, 24.142], [3.357, 10.442, 20.814], [5.182, 6.146, 20.422], [8.639, 3.839, 22.756], [1.515, 9.539, 15.243], [4.323, 7.336, 19.103], [8.558, 2.552, 18.722], [7.074, 9.071, 19.284], [5.146, 1.113, 22.561], [8.638, 6.366, 22.555], [3.385, 8.76, 24.572], [7.012, 10.356, 20.933], [10.414, 10.359, 20.782], [0.701, 6.939, 14.895], [6.944, 3.635, 19.207], [1.638, 2.365, 24.146], [8.466, 6.306, 20.524], [5.137, 7.613, 24.145], [10.177, 8.15, 17.149], [8.348, 7.619, 15.313], [10.39, 4.95, 23.039], [3.388, 6.317, 24.514], [1.642, 6.361, 22.556], [10.386, 8.761, 24.569], [3.388, 10.198, 23.044], [10.199, 8.691, 14.915], [6.887, 6.32, 24.513], [6.888, 8.762, 24.57], [8.639, 1.118, 22.561], [1.686, 1.4, 20.144], [1.64, 3.832, 22.752], [8.323, 5.247, 18.812], [3.389, 3.511, 24.569], [3.389, 4.95, 23.039], [8.637, 7.616, 24.14], [5.14, 2.366, 24.143], [3.39, 1.069, 24.513], [8.757, 1.279, 20.382], [1.634, 1.112, 22.564], [6.88, 7.62, 17.718], [9.264, 10.348, 15.729], [6.888, 10.204, 23.046], [8.742, 6.74, 17.208], [1.453, 8.003, 19.669], [8.723, 5.211, 12.901], [8.638, 2.366, 24.147], [4.021, 5.421, 16.59], [10.48, 2.445, 20.45], [6.892, 1.071, 24.521], [8.651, 10.309, 18.879], [5.316, 4.852, 18.872], [1.651, 6.164, 20.328], [6.9, 4.995, 20.93], [3.509, 1.17, 12.684], [3.625, 8.426, 16.767], [1.48, 1.722, 14.043], [6.845, 5.619, 15.411], [9.007, 7.749, 19.319], [10.357, 3.816, 18.446], [3.41, 3.692, 17.96], [0.984, 4.438, 14.076], [5.361, 10.04, 19.028], [9.496, 4.991, 16.578], [3.32, 9.243, 18.816], [4.801, 4.608, 14.685], [3.416, 3.315, 13.607], [3.395, 5.359, 20.953], [1.706, 5.069, 18.723], [3.442, 8.509, 14.489], [1.964, 0.87, 16.186], [8.508, 4.167, 14.693], [6.97, 7.125, 13.058], [3.744, 0.295, 14.479]]}, "structure_after_r2SCAN": {"cell_angstrom": [10.5, 10.5, 30.0], "elements": "O O O O O O Si Si O Si Si O Si Si O O O Si O O O O O Si O Si O O O O O O Si O O Si Si Si O Si O O O O Si O O O Si O O Si Si Si O Si O O O Si O Si O O O Si O O O Si O O O Hf O Hf O O Hf O O O O O Hf Hf O O O O O O Hf O Hf O O O O Hf O O O O O O Hf Hf Hf Hf O O Hf O O O Hf Hf O O O Hf O O O Hf Hf Hf O Hf O O O Hf Hf O O Hf O O O O O Hf O Ce O O O O Dy Dy O O O Dy Dy O O O Dy Ce Dy O O", "tags": "010010110101110000001111100001100101110110010101000011100010001111111111211221122212122212112112111122211112121122222122212122222121121112112111111111111111111111111", "positions_angstrom": [[6.141, 8.973, 7.723], [10.4, 8.524, 12.814], [9.391, 1.949, 9.483], [10.166, 5.298, 6.677], [0.957, 7.878, 10.344], [6.963, 2.756, 8.836], [8.324, 3.179, 9.603], [2.006, 3.065, 14.285], [1.742, 6.793, 5.905], [4.768, 8.853, 10.888], [8.683, 5.002, 7.283], [8.624, 0.22, 11.514], [7.038, 6.938, 14.532], [5.505, 1.336, 16.69], [5.403, 3.307, 6.878], [3.148, 7.397, 8.082], [1.824, 9.548, 8.406], [3.17, 6.574, 6.677], [3.683, 3.306, 8.856], [4.172, 9.455, 9.473], [6.235, 9.419, 11.374], [6.387, 1.216, 12.54], [9.069, 7.058, 11.084], [3.814, 3.307, 10.473], [4.882, 7.28, 10.64], [0.199, 6.823, 6.428], [8.494, 9.266, 6.999], [4.538, 7.1, 5.949], [6.724, 8.22, 5.428], [5.18, 2.586, 11.02], [3.15, 6.078, 13.816], [7.877, 6.436, 7.062], [0.592, 8.653, 8.993], [2.673, 2.35, 11.078], [10.077, 9.801, 9.477], [9.026, 0.403, 9.95], [0.077, 7.424, 11.633], [8.018, 0.402, 15.062], [7.638, 0.006, 9.238], [7.977, 6.139, 11.879], [4.037, 0.651, 17.039], [3.407, 5.007, 6.929], [8.854, 4.558, 8.857], [0.985, 6.2, 12.18], [5.357, 8.448, 6.366], [5.598, 7.545, 14.986], [4.016, 9.436, 6.708], [6.434, 3.73, 13.224], [8.147, 7.855, 6.217], [7.968, 3.675, 6.598], [6.979, 1.038, 6.89], [7.304, 10.127, 7.711], [6.501, 2.746, 11.976], [5.302, 5.778, 10.328], [6.698, 0.404, 16.092], [4.506, 4.257, 7.845], [0.11, 7.644, 7.83], [5.345, 5.358, 8.758], [7.573, 9.89, 13.789], [3.329, 9.028, 8.157], [9.567, 7.525, 5.45], [6.842, 2.643, 7.226], [7.854, 3.083, 11.15], [5.202, 2.737, 15.958], [3.765, 9.216, 12.122], [7.23, 10.352, 12.27], [4.118, 4.844, 10.975], [1.668, 2.107, 18.14], [6.821, 5.568, 10.863], [1.538, 5.847, 13.658], [8.355, 1.903, 14.654], [2.273, 3.013, 15.887], [10.586, 3.156, 24.34], [10.604, 8.902, 18.746], [1.617, 10.165, 18.303], [10.584, 9.846, 22.815], [5.334, 8.728, 22.528], [10.529, 5.086, 20.556], [5.087, 6.783, 16.948], [5.334, 6.006, 22.329], [5.335, 3.476, 22.519], [7.082, 3.157, 24.338], [5.886, 1.851, 18.238], [8.834, 8.732, 22.522], [5.3, 0.829, 20.151], [7.084, 4.595, 22.809], [10.587, 5.962, 24.28], [10.582, 0.713, 24.292], [7.046, 2.036, 20.5], [1.833, 8.726, 22.523], [6.94, 7.208, 20.361], [3.689, 2.066, 19.862], [1.833, 7.254, 23.912], [3.54, 10.125, 20.609], [5.364, 5.832, 20.197], [8.835, 3.481, 22.526], [1.602, 9.361, 15.154], [4.479, 7.07, 18.938], [8.745, 2.266, 18.526], [7.247, 8.77, 19.093], [5.342, 0.755, 22.331], [8.834, 6.009, 22.326], [3.581, 8.402, 24.342], [7.197, 10.027, 20.727], [10.596, 10.035, 20.581], [0.831, 6.788, 14.743], [7.122, 3.329, 18.998], [1.834, 2.007, 23.917], [8.646, 5.984, 20.302], [5.334, 7.256, 23.915], [10.305, 7.907, 16.955], [8.458, 7.436, 15.17], [10.586, 4.593, 22.809], [3.585, 5.96, 24.284], [1.839, 6.004, 22.326], [10.582, 8.404, 24.339], [3.584, 9.841, 22.814], [10.293, 8.527, 14.812], [7.083, 5.963, 24.283], [7.084, 8.405, 24.341], [8.835, 0.761, 22.331], [1.852, 1.096, 19.973], [1.836, 3.474, 22.522], [8.478, 4.957, 18.585], [3.585, 3.154, 24.339], [3.585, 4.592, 22.809], [8.833, 7.259, 23.911], [5.336, 2.009, 23.913], [3.587, 0.712, 24.284], [8.925, 0.969, 20.169], [1.83, 0.754, 22.334], [7.026, 7.345, 17.54], [9.363, 10.184, 15.616], [7.084, 9.847, 22.816], [8.883, 6.474, 17.015], [1.635, 7.714, 19.462], [8.828, 5.126, 12.749], [8.835, 2.008, 23.918], [4.121, 5.212, 16.449], [10.644, 2.133, 20.271], [7.089, 0.714, 24.291], [8.82, 10.011, 18.681], [5.524, 4.586, 18.628], [1.852, 5.874, 20.114], [7.09, 4.661, 20.709], [3.47, 1.019, 12.605], [3.732, 8.165, 16.602], [1.495, 1.566, 13.936], [6.949, 5.453, 15.272], [9.189, 7.453, 19.132], [10.533, 3.572, 18.269], [3.567, 3.456, 17.782], [1.035, 4.284, 13.899], [5.543, 9.752, 18.822], [9.63, 4.746, 16.36], [3.473, 8.98, 18.613], [4.839, 4.454, 14.532], [3.446, 3.137, 13.533], [3.586, 5.02, 20.718], [1.883, 4.809, 18.502], [3.495, 8.321, 14.384], [2.052, 0.693, 16.084], [8.58, 3.989, 14.487], [7.071, 7.031, 12.931], [3.755, 0.138, 14.407]]}, "notes_on_the_results": {"known_limit": "Where our DFT code holds a lanthanide's 4f shell in the core, it uses pslibrary's PAW files with an added f projector. That projector was set by agreement with VASP, so a repeat in VASP isn't wholly independent. "}, "run_times": ["melt and quench of 2 cells with the learned potential PET-MAD, 64 runs (165 atoms): 2,135 to 6,013 s each on 4 vCPUs (AMD EPYC, Intel Xeon).", "r²SCAN relaxation in our DFT code, 128 runs (165 atoms): 300 to 4,334 s each on 16 vCPUs (AMD EPYC, Intel Xeon).", "HSE06 single point in our DFT code, 4 runs (165 atoms): 596 to 1,143 s each on 16 vCPUs (AMD EPYC, Intel Xeon)."]}